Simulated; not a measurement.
{"series": "Quadrupole couplings: oxygen vacancies in amorphous In–Ga–Zn oxide (In:Ga:Zn = 1:1:4)", "what_changes": "the site", "about": "These values are gathered from the members' own records, and the series may have further members that aren't given here. A pair of members is compared in the methods that have both. The methods disagree on it if two put it in opposite orders, each by more than any stated margin, and it's otherwise too close to tell if one is within that margin. Signs are counted likewise. A percentage is null where the mean size is within the margin. Agreement between methods doesn't show that they're right.", "quantities": [{"quantity": "the size of ¹⁷O's C_Q at the most changed O within 4 Å at charge 0, in MHz", "methods_and_checks": ["Plane-wave PAW DFT in VASP 6.6.1, with the potentials In_d, Ga_d_GW, Zn, O and H, at 450 eV, in a periodic amorphous cell of about 72 metal atoms, made self-consistent at the one k-point (¼, ¼, ¼). Each run begins with a rough one in PBEsol, which in a charged cell gives a BRMIX warning, as it starts from neutral atoms. Every run is a single point at a structure that r²SCAN relaxed in our DFT code, in a cell that a learned potential had quenched. A defect's structure is a minimum from a search about one site. It needn't be the lowest there, nor its charge the stable one. The cell has one defect for about 100 O, and a uniform background cancels any charge. Its O are matched to the perfect film's by the least movement, which also names any vacant site, and a distance from the defect is from the nearest of that site and its H. r²SCAN and LAK are meta-GGAs, and HSE06 is a screened hybrid. A quadrupole coupling, as NMR sees it, is C_Q = eQV_zz/h, where V_zz is the largest principal value in size of the electric field gradient at the nucleus, with the atoms at rest and no spin. η is that tensor's asymmetry, from 0 to 1, and near 1 the sign of C_Q means little. Q is 2.85783 for ²H, −25.58 for ¹⁷O, 772 for ¹¹⁵In, 107 for ⁷¹Ga and 122 for ⁶⁷Zn, in mb (Pyykkö, Mol. Phys. 116, 1328, 2018), the last good to 8%. The cores are frozen, so their polarisation is left out. The atoms described are any H, any hydroxyl's O, the nearest metal to any H on metal and, where electrons are trapped, the nearby metal or pair of metals whose spheres gain most s electrons in r²SCAN. Beside an H, those must also match the metals that hold the electrons in our DFT code. If that leaves no O or no metal, the most changed one is added, which is that within 4 Å whose 1s level the defect moves most, up or down. In, Ga and Zn count as bonded to O within 2.65, 2.35 and 2.5 Å, and to H within 2.45, 2.2 and 2.25, and H to O within 1.3. Against PySCF's r²SCAN with all electrons in 11 small molecules, the gradients at In, Ga and Zn were on average 10 to 12% too small with the usual potentials, and 2 to 4% with semicore ones, which free the next s and p shells. With either they were about 4% too small at O, and 3% too large at H. In four cells of amorphous InGaZnO₄, semicore potentials raised In's by 10%, Ga's by 9% and Zn's by 4%. No value here is corrected for that. In five defects' cells with the usual potentials, a cutoff of 600 eV or four k-points moved an element's in r²SCAN by under 1% on average. No larger cell was tried, and no second code has repeated a film. Against seven measured couplings of Zn, Ga and O in crystalline oxides and hydroxides, r²SCAN's median miss was 20%, which misses our bar of 15%, LAK's 20% and HSE06's 18%. r²SCAN's were 20 to 26% too small at three Ga, 43% at the one Zn, and up to 17% too large at three O. With semicore potentials, which we tried afterwards, its median miss was 18%. We found none at In or H, or in a film."], "members": [{"member": "cell 1, site 131, O 149 (GaZn3)", "r²SCAN": 2.12, "HSE06": 2.21}, {"member": "cell 1, site 80, O 81 (InGaZn2)", "note": "Its form is shallow in r²SCAN, and may ionise in a larger cell.", "r²SCAN": 3.13, "LAK": 2.9, "HSE06": 3.27}, {"member": "cell 1, site 83, O 131 (GaZn3)", "r²SCAN": 3.32, "LAK": 3.13, "HSE06": 3.48}, {"note": "Its form lies over another that a wider search found at its site."}, {"note": "Its form is shallow in r²SCAN, and may ionise in a larger cell.", "r²SCAN": 3.72, "LAK": 3.53, "HSE06": 3.93}, {"member": "cell 2, site 146, O 128 (Ga2Zn)", "r²SCAN": 4.41, "LAK": 4.18, "HSE06": 4.56}, {"member": "cell 2, site 98, O 130 (Ga2Zn)", "r²SCAN": 4.92, "LAK": 4.67, "HSE06": 5.03}, {"member": "cell 3, site 113, O 84 (InGaZn2)", "note": "Its form leaves a lasting rearrangement of the film.", "r²SCAN": 3.39, "LAK": 3.19, "HSE06": 3.53}, {"r²SCAN": 3.13, "LAK": 3.03}, {"member": "cell 3, site 145, O 134 (InZn3)", "r²SCAN": 2.91, "LAK": 2.67, "HSE06": 3.05}, {"LAK": 2.0}, {"r²SCAN": 5.45, "LAK": 5.11, "HSE06": 5.67}, {"member": "cell 4, site 130, O 107 (Zn4)", "r²SCAN": 1.43, "LAK": 1.35, "HSE06": 1.47}, {"member": "cell 4, site 133, O 124 (GaZn3)", "r²SCAN": 1.22, "LAK": 1.14, "HSE06": 1.31}, {"member": "cell 5, site 107, O 116 (In2Zn2)", "r²SCAN": 2.89, "LAK": 2.65, "HSE06": 2.99}, {"member": "cell 5, site 97, O 84 (GaZn3)", "r²SCAN": 2.72, "LAK": 2.67, "HSE06": 2.77}, {"r²SCAN": 2.32, "LAK": 2.2, "HSE06": 2.35}, {"member": "cell 6, site 102, O 80 (In2Zn2)", "r²SCAN": 1.59, "LAK": 1.5}, {"member": "cell 6, site 108, O 101 (InGaZn)", "r²SCAN": 4.25, "LAK": 3.91, "HSE06": 4.42}, {"note": "Its form leaves a lasting rearrangement of the film."}]}, {"quantity": "the size of ¹⁷O's C_Q at the most changed O within 4 Å at charge +2, in MHz", "methods_and_checks": ["Plane-wave PAW DFT in VASP 6.6.1, with the potentials In_d, Ga_d_GW, Zn, O and H, at 450 eV, in a periodic amorphous cell of about 72 metal atoms, made self-consistent at the one k-point (¼, ¼, ¼). Each run begins with a rough one in PBEsol, which in a charged cell gives a BRMIX warning, as it starts from neutral atoms. Every run is a single point at a structure that r²SCAN relaxed in our DFT code, in a cell that a learned potential had quenched. A defect's structure is a minimum from a search about one site. It needn't be the lowest there, nor its charge the stable one. The cell has one defect for about 100 O, and a uniform background cancels any charge. Its O are matched to the perfect film's by the least movement, which also names any vacant site, and a distance from the defect is from the nearest of that site and its H. r²SCAN and LAK are meta-GGAs, and HSE06 is a screened hybrid. A quadrupole coupling, as NMR sees it, is C_Q = eQV_zz/h, where V_zz is the largest principal value in size of the electric field gradient at the nucleus, with the atoms at rest and no spin. η is that tensor's asymmetry, from 0 to 1, and near 1 the sign of C_Q means little. Q is 2.85783 for ²H, −25.58 for ¹⁷O, 772 for ¹¹⁵In, 107 for ⁷¹Ga and 122 for ⁶⁷Zn, in mb (Pyykkö, Mol. Phys. 116, 1328, 2018), the last good to 8%. The cores are frozen, so their polarisation is left out. The atoms described are any H, any hydroxyl's O, the nearest metal to any H on metal and, where electrons are trapped, the nearby metal or pair of metals whose spheres gain most s electrons in r²SCAN. Beside an H, those must also match the metals that hold the electrons in our DFT code. If that leaves no O or no metal, the most changed one is added, which is that within 4 Å whose 1s level the defect moves most, up or down. In, Ga and Zn count as bonded to O within 2.65, 2.35 and 2.5 Å, and to H within 2.45, 2.2 and 2.25, and H to O within 1.3. Against PySCF's r²SCAN with all electrons in 11 small molecules, the gradients at In, Ga and Zn were on average 10 to 12% too small with the usual potentials, and 2 to 4% with semicore ones, which free the next s and p shells. With either they were about 4% too small at O, and 3% too large at H. In four cells of amorphous InGaZnO₄, semicore potentials raised In's by 10%, Ga's by 9% and Zn's by 4%. No value here is corrected for that. In five defects' cells with the usual potentials, a cutoff of 600 eV or four k-points moved an element's in r²SCAN by under 1% on average. No larger cell was tried, and no second code has repeated a film. Against seven measured couplings of Zn, Ga and O in crystalline oxides and hydroxides, r²SCAN's median miss was 20%, which misses our bar of 15%, LAK's 20% and HSE06's 18%. r²SCAN's were 20 to 26% too small at three Ga, 43% at the one Zn, and up to 17% too large at three O. With semicore potentials, which we tried afterwards, its median miss was 18%. We found none at In or H, or in a film."], "members": [{"note": "Its form leaves a lasting rearrangement of the film.", "r²SCAN": 3.75, "LAK": 3.62, "HSE06": 3.98}, {"member": "cell 1, site 131, O 120 (Zn3)", "note": "Its form leaves a lasting rearrangement of the film.", "r²SCAN": 3.6, "LAK": 3.35, "HSE06": 3.74}, {"member": "cell 1, site 80, O 97 (GaZn3)", "note": "Its form leaves a lasting rearrangement of the film.", "r²SCAN": 0.97, "LAK": 0.94, "HSE06": 1.02}, {"member": "cell 1, site 83, O 152 (Zn4)", "r²SCAN": 1.44, "LAK": 1.38, "HSE06": 1.47}, {"LAK": 2.08, "HSE06": 2.24}, {"r²SCAN": 4.68, "LAK": 4.35, "HSE06": 4.89}, {"member": "cell 2, site 146, O 122 (InGaZn)", "r²SCAN": 5.18, "LAK": 4.8, "HSE06": 5.42}, {"member": "cell 2, site 98, O 104 (GaZn2)", "note": "Its form leaves a lasting rearrangement of the film.", "r²SCAN": 4.96, "LAK": 4.69, "HSE06": 5.09}, {"member": "cell 3, site 113, O 133 (InZn2)", "r²SCAN": 5.22, "LAK": 4.9, "HSE06": 5.39}, {"member": "cell 3, site 128, O 102 (GaZn3)", "r²SCAN": 2.95, "LAK": 2.81, "HSE06": 3.06}, {"member": "cell 3, site 145, O 116 (InGaZn)", "note": "Its form leaves a lasting rearrangement of the film.", "r²SCAN": 4.6, "LAK": 4.18, "HSE06": 4.82}, {"member": "cell 3, site 83, O 100 (InGaZn)", "note": "Its form lies over another that a wider search found at its site.", "r²SCAN": 5.76, "LAK": 5.48, "HSE06": 5.96}, {"r²SCAN": 1.85, "LAK": 1.84, "HSE06": 1.89}, {"LAK": 2.49}, {"member": "cell 4, site 130, O 107 (Zn4)", "r²SCAN": 1.15, "LAK": 1.17, "HSE06": 1.19}, {"r²SCAN": 1.19, "LAK": 1.17, "HSE06": 1.21}, {"member": "cell 5, site 107, O 107 (GaZn3)", "r²SCAN": 2.68, "LAK": 2.57, "HSE06": 2.77}, {"member": "cell 5, site 79, O 135 (GaZn3)", "r²SCAN": 4.15, "LAK": 3.99}, {"member": "cell 5, site 97, O 83 (In2Zn2)", "r²SCAN": 1.7, "HSE06": 1.69}, {"r²SCAN": 2.04, "LAK": 1.96, "HSE06": 2.05}, {"member": "cell 6, site 102, O 146 (Zn4)", "note": "Its form leaves a lasting rearrangement of the film.", "r²SCAN": 2.9, "HSE06": 2.98}, {"member": "cell 6, site 108, O 101 (InGaZn)", "r²SCAN": 4.08, "LAK": 3.87, "HSE06": 4.2}, {"note": "Its form lies over another that a wider search found at its site.", "r²SCAN": 2.25, "HSE06": 2.32}, {"r²SCAN": 2.52, "LAK": 2.4}]}, {"quantity": "the size of ⁶⁷Zn's C_Q at the most changed metal within 4 Å at charge +2, in MHz", "methods_and_checks": ["Plane-wave PAW DFT in VASP 6.6.1, with the potentials In_d, Ga_d_GW, Zn, O and H, at 450 eV, in a periodic amorphous cell of about 72 metal atoms, made self-consistent at the one k-point (¼, ¼, ¼). Each run begins with a rough one in PBEsol, which in a charged cell gives a BRMIX warning, as it starts from neutral atoms. Every run is a single point at a structure that r²SCAN relaxed in our DFT code, in a cell that a learned potential had quenched. A defect's structure is a minimum from a search about one site. It needn't be the lowest there, nor its charge the stable one. The cell has one defect for about 100 O, and a uniform background cancels any charge. Its O are matched to the perfect film's by the least movement, which also names any vacant site, and a distance from the defect is from the nearest of that site and its H. r²SCAN and LAK are meta-GGAs, and HSE06 is a screened hybrid. A quadrupole coupling, as NMR sees it, is C_Q = eQV_zz/h, where V_zz is the largest principal value in size of the electric field gradient at the nucleus, with the atoms at rest and no spin. η is that tensor's asymmetry, from 0 to 1, and near 1 the sign of C_Q means little. Q is 2.85783 for ²H, −25.58 for ¹⁷O, 772 for ¹¹⁵In, 107 for ⁷¹Ga and 122 for ⁶⁷Zn, in mb (Pyykkö, Mol. Phys. 116, 1328, 2018), the last good to 8%. The cores are frozen, so their polarisation is left out. The atoms described are any H, any hydroxyl's O, the nearest metal to any H on metal and, where electrons are trapped, the nearby metal or pair of metals whose spheres gain most s electrons in r²SCAN. Beside an H, those must also match the metals that hold the electrons in our DFT code. If that leaves no O or no metal, the most changed one is added, which is that within 4 Å whose 1s level the defect moves most, up or down. In, Ga and Zn count as bonded to O within 2.65, 2.35 and 2.5 Å, and to H within 2.45, 2.2 and 2.25, and H to O within 1.3. Against PySCF's r²SCAN with all electrons in 11 small molecules, the gradients at In, Ga and Zn were on average 10 to 12% too small with the usual potentials, and 2 to 4% with semicore ones, which free the next s and p shells. With either they were about 4% too small at O, and 3% too large at H. In four cells of amorphous InGaZnO₄, semicore potentials raised In's by 10%, Ga's by 9% and Zn's by 4%. No value here is corrected for that. In five defects' cells with the usual potentials, a cutoff of 600 eV or four k-points moved an element's in r²SCAN by under 1% on average. No larger cell was tried, and no second code has repeated a film. Against seven measured couplings of Zn, Ga and O in crystalline oxides and hydroxides, r²SCAN's median miss was 20%, which misses our bar of 15%, LAK's 20% and HSE06's 18%. r²SCAN's were 20 to 26% too small at three Ga, 43% at the one Zn, and up to 17% too large at three O. With semicore potentials, which we tried afterwards, its median miss was 18%. We found none at In or H, or in a film."], "members": [{"note": "Its form leaves a lasting rearrangement of the film.", "r²SCAN": 54.8, "LAK": 55.7, "HSE06": 55.6}, {"member": "cell 1, site 131, Zn 50 (4 O)", "note": "Its form leaves a lasting rearrangement of the film.", "r²SCAN": 33.4, "LAK": 33.8}, {"member": "cell 1, site 83, Zn 68 (4 O)", "r²SCAN": 49.9, "LAK": 50.9, "HSE06": 50.1}, {"r²SCAN": 26.0, "LAK": 26.5, "HSE06": 26.3}, {"member": "cell 3, site 113, Zn 42 (3 O)", "r²SCAN": 43.9, "LAK": 44.8, "HSE06": 44.5}, {"member": "cell 3, site 128, Zn 39 (3 O)", "r²SCAN": 53.8, "LAK": 54.7, "HSE06": 54.5}, {"member": "cell 3, site 83, Zn 34 (3 O)", "note": "Its form lies over another that a wider search found at its site.", "r²SCAN": 49.9, "LAK": 50.7, "HSE06": 50.2}, {"r²SCAN": 48.2, "LAK": 48.8, "HSE06": 49.2}, {"r²SCAN": 51.8, "LAK": 52.6, "HSE06": 52.7}, {"member": "cell 4, site 130, Zn 37 (3 O)", "r²SCAN": 51.6, "LAK": 52.6, "HSE06": 52.3}, {"member": "cell 4, site 133, Zn 63 (4 O)", "r²SCAN": 19.0, "LAK": 19.5, "HSE06": 19.3}, {"member": "cell 5, site 79, Zn 59 (3 O)", "r²SCAN": 55.2, "LAK": 55.9, "HSE06": 55.8}, {"member": "cell 5, site 97, Zn 71 (3 O)", "r²SCAN": 49.9, "LAK": 50.8, "HSE06": 50.7}, {"member": "cell 5, site 98, Zn 46 (3 O)", "r²SCAN": 44.4, "LAK": 45.0, "HSE06": 45.9}, {"member": "cell 6, site 102, Zn 71 (3 O)", "note": "Its form leaves a lasting rearrangement of the film.", "r²SCAN": 55.3, "LAK": 56.3, "HSE06": 56.1}, {"member": "cell 6, site 108, Zn 45 (3 O)", "r²SCAN": 47.0, "LAK": 47.4, "HSE06": 48.3}, {"note": "Its form lies over another that a wider search found at its site.", "r²SCAN": 51.7, "LAK": 52.6, "HSE06": 52.5}]}, {"quantity": "the size of ⁶⁷Zn's C_Q at a metal with a share of the trapped electrons at charge 0, in MHz", "methods_and_checks": ["Plane-wave PAW DFT in VASP 6.6.1, with the potentials In_d, Ga_d_GW, Zn, O and H, at 450 eV, in a periodic amorphous cell of about 72 metal atoms, made self-consistent at the one k-point (¼, ¼, ¼). Each run begins with a rough one in PBEsol, which in a charged cell gives a BRMIX warning, as it starts from neutral atoms. Every run is a single point at a structure that r²SCAN relaxed in our DFT code, in a cell that a learned potential had quenched. A defect's structure is a minimum from a search about one site. It needn't be the lowest there, nor its charge the stable one. The cell has one defect for about 100 O, and a uniform background cancels any charge. Its O are matched to the perfect film's by the least movement, which also names any vacant site, and a distance from the defect is from the nearest of that site and its H. r²SCAN and LAK are meta-GGAs, and HSE06 is a screened hybrid. A quadrupole coupling, as NMR sees it, is C_Q = eQV_zz/h, where V_zz is the largest principal value in size of the electric field gradient at the nucleus, with the atoms at rest and no spin. η is that tensor's asymmetry, from 0 to 1, and near 1 the sign of C_Q means little. Q is 2.85783 for ²H, −25.58 for ¹⁷O, 772 for ¹¹⁵In, 107 for ⁷¹Ga and 122 for ⁶⁷Zn, in mb (Pyykkö, Mol. Phys. 116, 1328, 2018), the last good to 8%. The cores are frozen, so their polarisation is left out. The atoms described are any H, any hydroxyl's O, the nearest metal to any H on metal and, where electrons are trapped, the nearby metal or pair of metals whose spheres gain most s electrons in r²SCAN. Beside an H, those must also match the metals that hold the electrons in our DFT code. If that leaves no O or no metal, the most changed one is added, which is that within 4 Å whose 1s level the defect moves most, up or down. In, Ga and Zn count as bonded to O within 2.65, 2.35 and 2.5 Å, and to H within 2.45, 2.2 and 2.25, and H to O within 1.3. Against PySCF's r²SCAN with all electrons in 11 small molecules, the gradients at In, Ga and Zn were on average 10 to 12% too small with the usual potentials, and 2 to 4% with semicore ones, which free the next s and p shells. With either they were about 4% too small at O, and 3% too large at H. In four cells of amorphous InGaZnO₄, semicore potentials raised In's by 10%, Ga's by 9% and Zn's by 4%. No value here is corrected for that. In five defects' cells with the usual potentials, a cutoff of 600 eV or four k-points moved an element's in r²SCAN by under 1% on average. No larger cell was tried, and no second code has repeated a film. Against seven measured couplings of Zn, Ga and O in crystalline oxides and hydroxides, r²SCAN's median miss was 20%, which misses our bar of 15%, LAK's 20% and HSE06's 18%. r²SCAN's were 20 to 26% too small at three Ga, 43% at the one Zn, and up to 17% too large at three O. With semicore potentials, which we tried afterwards, its median miss was 18%. We found none at In or H, or in a film."], "members": [{"member": "cell 1, site 131, Zn 24 (3 O)", "r²SCAN": 8.1, "LAK": 8.5, "HSE06": 8.5}, {"member": "cell 1, site 131, Zn 33 (3 O)", "r²SCAN": 12.0, "LAK": 12.7, "HSE06": 12.7}, {"note": "Its form lies over another that a wider search found at its site."}, {"note": "Its form lies over another that a wider search found at its site."}, {"r²SCAN": 16.9, "LAK": 17.4, "HSE06": 17.2}, {"member": "cell 2, site 98, Zn 53 (3 O)", "LAK": 24.8, "HSE06": 24.8}, {"member": "cell 3, site 128, Zn 39 (3 O)", "r²SCAN": 21.0, "LAK": 21.1, "HSE06": 21.3}, {"member": "cell 3, site 128, Zn 62 (2 O)", "r²SCAN": 39.0, "LAK": 40.0, "HSE06": 40.2}, {"member": "cell 3, site 83, Zn 34 (3 O)", "r²SCAN": 24.3, "LAK": 25.4, "HSE06": 25.7}, {"r²SCAN": 17.3, "LAK": 18.0, "HSE06": 18.6}, {"r²SCAN": 28.5, "LAK": 29.2, "HSE06": 29.0}, {"member": "cell 4, site 133, Zn 56 (2 O)", "r²SCAN": 37.0, "LAK": 37.6, "HSE06": 38.2}, {"member": "cell 5, site 79, Zn 31 (3 O)", "r²SCAN": 9.7, "LAK": 10.6}, {"member": "cell 5, site 79, Zn 42 (4 O)", "r²SCAN": 16.2, "LAK": 17.0, "HSE06": 17.1}, {"member": "cell 5, site 97, Zn 41 (3 O)", "r²SCAN": 12.2, "LAK": 12.6, "HSE06": 12.6}, {"member": "cell 5, site 98, Zn 30 (3 O)", "r²SCAN": 25.7, "LAK": 26.5, "HSE06": 27.0}, {"member": "cell 6, site 102, Zn 39 (3 O)", "r²SCAN": 15.4, "LAK": 15.9, "HSE06": 16.4}, {"member": "cell 6, site 108, Zn 70 (3 O)", "r²SCAN": 14.3, "LAK": 14.7, "HSE06": 14.9}, {"r²SCAN": 17.6, "LAK": 17.5, "HSE06": 17.5}]}, {"quantity": "the size of ¹¹⁵In's C_Q at a metal with a share of the trapped electrons at charge 0, in MHz", "methods_and_checks": ["Plane-wave PAW DFT in VASP 6.6.1, with the potentials In_d, Ga_d_GW, Zn, O and H, at 450 eV, in a periodic amorphous cell of about 72 metal atoms, made self-consistent at the one k-point (¼, ¼, ¼). Each run begins with a rough one in PBEsol, which in a charged cell gives a BRMIX warning, as it starts from neutral atoms. Every run is a single point at a structure that r²SCAN relaxed in our DFT code, in a cell that a learned potential had quenched. A defect's structure is a minimum from a search about one site. It needn't be the lowest there, nor its charge the stable one. The cell has one defect for about 100 O, and a uniform background cancels any charge. Its O are matched to the perfect film's by the least movement, which also names any vacant site, and a distance from the defect is from the nearest of that site and its H. r²SCAN and LAK are meta-GGAs, and HSE06 is a screened hybrid. A quadrupole coupling, as NMR sees it, is C_Q = eQV_zz/h, where V_zz is the largest principal value in size of the electric field gradient at the nucleus, with the atoms at rest and no spin. η is that tensor's asymmetry, from 0 to 1, and near 1 the sign of C_Q means little. Q is 2.85783 for ²H, −25.58 for ¹⁷O, 772 for ¹¹⁵In, 107 for ⁷¹Ga and 122 for ⁶⁷Zn, in mb (Pyykkö, Mol. Phys. 116, 1328, 2018), the last good to 8%. The cores are frozen, so their polarisation is left out. The atoms described are any H, any hydroxyl's O, the nearest metal to any H on metal and, where electrons are trapped, the nearby metal or pair of metals whose spheres gain most s electrons in r²SCAN. Beside an H, those must also match the metals that hold the electrons in our DFT code. If that leaves no O or no metal, the most changed one is added, which is that within 4 Å whose 1s level the defect moves most, up or down. In, Ga and Zn count as bonded to O within 2.65, 2.35 and 2.5 Å, and to H within 2.45, 2.2 and 2.25, and H to O within 1.3. Against PySCF's r²SCAN with all electrons in 11 small molecules, the gradients at In, Ga and Zn were on average 10 to 12% too small with the usual potentials, and 2 to 4% with semicore ones, which free the next s and p shells. With either they were about 4% too small at O, and 3% too large at H. In four cells of amorphous InGaZnO₄, semicore potentials raised In's by 10%, Ga's by 9% and Zn's by 4%. No value here is corrected for that. In five defects' cells with the usual potentials, a cutoff of 600 eV or four k-points moved an element's in r²SCAN by under 1% on average. No larger cell was tried, and no second code has repeated a film. Against seven measured couplings of Zn, Ga and O in crystalline oxides and hydroxides, r²SCAN's median miss was 20%, which misses our bar of 15%, LAK's 20% and HSE06's 18%. r²SCAN's were 20 to 26% too small at three Ga, 43% at the one Zn, and up to 17% too large at three O. With semicore potentials, which we tried afterwards, its median miss was 18%. We found none at In or H, or in a film."], "members": [{"member": "cell 1, site 80, In 7 (4 O)", "note": "Its form is shallow in r²SCAN, and may ionise in a larger cell.", "r²SCAN": 136.0, "LAK": 152.0, "HSE06": 159.0}, {"note": "Its form is shallow in r²SCAN, and may ionise in a larger cell.", "r²SCAN": 301.0, "LAK": 301.0, "HSE06": 318.0}, {"note": "Its form is shallow in r²SCAN, and may ionise in a larger cell.", "r²SCAN": 221.0, "LAK": 225.0, "HSE06": 235.0}, {"member": "cell 2, site 146, In 5 (5 O)", "r²SCAN": 104.0, "LAK": 111.0}, {"r²SCAN": 205.0, "LAK": 199.0, "HSE06": 210.0}, {"member": "cell 4, site 130, In 2 (3 O)", "r²SCAN": 367.0, "LAK": 378.0, "HSE06": 385.0}, {"member": "cell 6, site 108, In 9 (3 O)", "r²SCAN": 151.0, "LAK": 165.0, "HSE06": 166.0}, {"r²SCAN": 239.0, "LAK": 253.0, "HSE06": 261.0}]}, {"quantity": "the size of ¹¹⁵In's C_Q at the most changed metal within 4 Å at charge +2, in MHz", "methods_and_checks": ["Plane-wave PAW DFT in VASP 6.6.1, with the potentials In_d, Ga_d_GW, Zn, O and H, at 450 eV, in a periodic amorphous cell of about 72 metal atoms, made self-consistent at the one k-point (¼, ¼, ¼). Each run begins with a rough one in PBEsol, which in a charged cell gives a BRMIX warning, as it starts from neutral atoms. Every run is a single point at a structure that r²SCAN relaxed in our DFT code, in a cell that a learned potential had quenched. A defect's structure is a minimum from a search about one site. It needn't be the lowest there, nor its charge the stable one. The cell has one defect for about 100 O, and a uniform background cancels any charge. Its O are matched to the perfect film's by the least movement, which also names any vacant site, and a distance from the defect is from the nearest of that site and its H. r²SCAN and LAK are meta-GGAs, and HSE06 is a screened hybrid. A quadrupole coupling, as NMR sees it, is C_Q = eQV_zz/h, where V_zz is the largest principal value in size of the electric field gradient at the nucleus, with the atoms at rest and no spin. η is that tensor's asymmetry, from 0 to 1, and near 1 the sign of C_Q means little. Q is 2.85783 for ²H, −25.58 for ¹⁷O, 772 for ¹¹⁵In, 107 for ⁷¹Ga and 122 for ⁶⁷Zn, in mb (Pyykkö, Mol. Phys. 116, 1328, 2018), the last good to 8%. The cores are frozen, so their polarisation is left out. The atoms described are any H, any hydroxyl's O, the nearest metal to any H on metal and, where electrons are trapped, the nearby metal or pair of metals whose spheres gain most s electrons in r²SCAN. Beside an H, those must also match the metals that hold the electrons in our DFT code. If that leaves no O or no metal, the most changed one is added, which is that within 4 Å whose 1s level the defect moves most, up or down. In, Ga and Zn count as bonded to O within 2.65, 2.35 and 2.5 Å, and to H within 2.45, 2.2 and 2.25, and H to O within 1.3. Against PySCF's r²SCAN with all electrons in 11 small molecules, the gradients at In, Ga and Zn were on average 10 to 12% too small with the usual potentials, and 2 to 4% with semicore ones, which free the next s and p shells. With either they were about 4% too small at O, and 3% too large at H. In four cells of amorphous InGaZnO₄, semicore potentials raised In's by 10%, Ga's by 9% and Zn's by 4%. No value here is corrected for that. In five defects' cells with the usual potentials, a cutoff of 600 eV or four k-points moved an element's in r²SCAN by under 1% on average. No larger cell was tried, and no second code has repeated a film. Against seven measured couplings of Zn, Ga and O in crystalline oxides and hydroxides, r²SCAN's median miss was 20%, which misses our bar of 15%, LAK's 20% and HSE06's 18%. r²SCAN's were 20 to 26% too small at three Ga, 43% at the one Zn, and up to 17% too large at three O. With semicore potentials, which we tried afterwards, its median miss was 18%. We found none at In or H, or in a film."], "members": [{"member": "cell 1, site 80, In 7 (5 O)", "note": "Its form leaves a lasting rearrangement of the film.", "r²SCAN": 187.0, "LAK": 185.0, "HSE06": 197.0}, {"r²SCAN": 207.0, "LAK": 206.0, "HSE06": 222.0}, {"member": "cell 2, site 146, In 5 (5 O)", "r²SCAN": 312.0, "LAK": 307.0, "HSE06": 329.0}, {"member": "cell 2, site 98, In 1 (4 O)", "note": "Its form leaves a lasting rearrangement of the film.", "r²SCAN": 330.0, "LAK": 328.0, "HSE06": 350.0}, {"member": "cell 5, site 107, In 3 (4 O)", "r²SCAN": 274.0, "LAK": 268.0, "HSE06": 287.0}, {"member": "cell 6, site 94, In 7 (5 O)", "r²SCAN": 326.0, "LAK": 322.0, "HSE06": 344.0}], "agreement": {"margin": 2.0, "all methods": {"on_each_member's_sign": {"agree": 6, "disagree": 0}, "on_each_pair's_order": {"agree": 15, "disagree": 0}}, "LAK against r²SCAN": {"on_each_member's_sign": {"agree": 6, "disagree": 0}, "on_each_pair's_order": {"agree": 15, "disagree": 0}, "mean_difference": -3.33, "mean_absolute_difference_as_percent_of_the_mean_size": 1.2, "mean_absolute_difference_in_changes_between_members_as_percent_of_their_mean_size": 3.2}, "HSE06 against r²SCAN": {"on_each_member's_sign": {"agree": 6, "disagree": 0}, "on_each_pair's_order": {"agree": 15, "disagree": 0}, "mean_difference": 15.5, "mean_absolute_difference_as_percent_of_the_mean_size": 5.7, "mean_absolute_difference_in_changes_between_members_as_percent_of_their_mean_size": 6.0}}}, {"quantity": "the size of ⁷¹Ga's C_Q at a metal with a share of the trapped electrons at charge 0, in MHz", "methods_and_checks": ["Plane-wave PAW DFT in VASP 6.6.1, with the potentials In_d, Ga_d_GW, Zn, O and H, at 450 eV, in a periodic amorphous cell of about 72 metal atoms, made self-consistent at the one k-point (¼, ¼, ¼). Each run begins with a rough one in PBEsol, which in a charged cell gives a BRMIX warning, as it starts from neutral atoms. Every run is a single point at a structure that r²SCAN relaxed in our DFT code, in a cell that a learned potential had quenched. A defect's structure is a minimum from a search about one site. It needn't be the lowest there, nor its charge the stable one. The cell has one defect for about 100 O, and a uniform background cancels any charge. Its O are matched to the perfect film's by the least movement, which also names any vacant site, and a distance from the defect is from the nearest of that site and its H. r²SCAN and LAK are meta-GGAs, and HSE06 is a screened hybrid. A quadrupole coupling, as NMR sees it, is C_Q = eQV_zz/h, where V_zz is the largest principal value in size of the electric field gradient at the nucleus, with the atoms at rest and no spin. η is that tensor's asymmetry, from 0 to 1, and near 1 the sign of C_Q means little. Q is 2.85783 for ²H, −25.58 for ¹⁷O, 772 for ¹¹⁵In, 107 for ⁷¹Ga and 122 for ⁶⁷Zn, in mb (Pyykkö, Mol. Phys. 116, 1328, 2018), the last good to 8%. The cores are frozen, so their polarisation is left out. The atoms described are any H, any hydroxyl's O, the nearest metal to any H on metal and, where electrons are trapped, the nearby metal or pair of metals whose spheres gain most s electrons in r²SCAN. Beside an H, those must also match the metals that hold the electrons in our DFT code. If that leaves no O or no metal, the most changed one is added, which is that within 4 Å whose 1s level the defect moves most, up or down. In, Ga and Zn count as bonded to O within 2.65, 2.35 and 2.5 Å, and to H within 2.45, 2.2 and 2.25, and H to O within 1.3. Against PySCF's r²SCAN with all electrons in 11 small molecules, the gradients at In, Ga and Zn were on average 10 to 12% too small with the usual potentials, and 2 to 4% with semicore ones, which free the next s and p shells. With either they were about 4% too small at O, and 3% too large at H. In four cells of amorphous InGaZnO₄, semicore potentials raised In's by 10%, Ga's by 9% and Zn's by 4%. No value here is corrected for that. In five defects' cells with the usual potentials, a cutoff of 600 eV or four k-points moved an element's in r²SCAN by under 1% on average. No larger cell was tried, and no second code has repeated a film. Against seven measured couplings of Zn, Ga and O in crystalline oxides and hydroxides, r²SCAN's median miss was 20%, which misses our bar of 15%, LAK's 20% and HSE06's 18%. r²SCAN's were 20 to 26% too small at three Ga, 43% at the one Zn, and up to 17% too large at three O. With semicore potentials, which we tried afterwards, its median miss was 18%. We found none at In or H, or in a film."], "members": [{"member": "cell 1, site 83, Ga 17 (3 O)", "r²SCAN": 10.8, "LAK": 11.5, "HSE06": 11.4}, {"member": "cell 1, site 83, Ga 21 (3 O)", "r²SCAN": 9.5, "LAK": 9.0, "HSE06": 9.9}, {"member": "cell 2, site 146, Ga 20 (3 O)", "r²SCAN": 21.0, "LAK": 22.0, "HSE06": 22.0}, {"member": "cell 2, site 98, Ga 23 (4 O)", "r²SCAN": 22.7, "LAK": 23.7, "HSE06": 23.4}, {"member": "cell 3, site 113, Ga 13 (3 O)", "note": "Its form leaves a lasting rearrangement of the film.", "r²SCAN": 33.2, "LAK": 34.8, "HSE06": 34.8}, {"member": "cell 3, site 145, Ga 12 (3 O)", "r²SCAN": 11.8, "LAK": 13.0, "HSE06": 12.8}, {"member": "cell 3, site 83, Ga 15 (3 O)", "r²SCAN": 20.4, "LAK": 22.1, "HSE06": 21.7}, {"LAK": 14.7, "HSE06": 14.7}, {"member": "cell 5, site 107, Ga 15 (3 O)", "r²SCAN": 12.5, "LAK": 13.7, "HSE06": 12.9}, {"member": "cell 5, site 97, Ga 17 (3 O)", "r²SCAN": 17.7, "LAK": 19.2, "HSE06": 18.8}, {"member": "cell 6, site 94, Ga 17 (4 O)", "note": "Its form leaves a lasting rearrangement of the film.", "r²SCAN": 7.0, "LAK": 8.5, "HSE06": 7.9}, {"member": "cell 6, site 94, Ga 19 (3 O)", "note": "Its form leaves a lasting rearrangement of the film.", "r²SCAN": 18.1, "LAK": 19.1, "HSE06": 18.9}]}]}